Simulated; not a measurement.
{"formula": "MgZnSi2P4", "space_group": "I-4", "property": "refractive index and optical absorption", "method": {"name": "r²SCAN by independent particles, moved to HSE06's gap, without excitons, local fields, phonons or spin–orbit coupling", "program": "dft", "known_error": "In our tests on 54 crystals with direct gaps over 1.2 eV, it missed the refractive index measured below the gap by 3% on average, while Abbe numbers were about a quarter too high, and absorption near the edge was often only half the measured."}, "notes": ["The onsets share the error of HSE06's gap. In our tests on 150 semiconductors to which it gave 1 to 4 eV, HSE06 missed the measured gap by 0.3 eV on average, and was up to about 1 eV too narrow in ionic ones.", "The remaining notes are on the crystal's structure and ground state.", "The gap in r²SCAN is typically 20 to 30% too narrow, by our tests."], "structure": {"cell": {"a": 5.526, "c": 10.43}, "sites": [["Mg", "2a", 0, 0, 0], ["Zn", "2c", 0, 0.5, 0.25], ["Si", "2b", 0, 0, 0.5], ["Si", "2d", 0, 0.5, 0.75], ["P", "8g", 0.2201, 0.2414, 0.6288]], "relaxed_in": "r²SCAN", "starting_structure": "a calculated one from the Open Quantum Materials Database"}, "values": {"refractive_index_at_long_wavelengths": 2.89, "electronic_permittivity": 8.37, "refractive_index_at_589_nm": 3.17, "refractive_index_at_589_nm_by_polarisation": {"across c": 3.16, "along c": 3.18}, "birefringence_at_long_wavelengths": 0.009, "birefringence_at_589_nm": 0.024, "abbe_number": null, "onset_of_direct_absorption_at_1_per_μm_eV": 2.8, "onset_above_band_gap_eV": 0.79, "onset_of_direct_absorption_at_10_per_μm_eV": 3.26, "direct_absorption_at_589_nm_per_μm": 0, "efficiency_of_an_ideal_solar_cell_0.5_μm_thick_by_direct_absorption_percent": 6.1}, "ground_state": {"method": "r²SCAN", "program": "dft", "energy_above_hull_meV_per_atom": 16, "magnetic_order": "none"}, "notes_on_the_results": {"notes": ["Every transition is moved up by 0.42 eV, which makes the least direct gap 2.01 eV, as in HSE06. That is also its band gap.", "The transition across r²SCAN's least direct gap, at Γ, is forbidden or nearly so: its Kane energy 2|p|²/m is under 0.01 eV. The first transition at that point whose mean Kane energy is 1 eV or more lies 0.87 eV higher.", "Direct absorption that is under 1 per μm, but can still matter in a thick piece, begins at the least direct gap of 2.01 eV.", "The polarisations' onsets lie close together: their spread, from where one reaches 1 per μm to where all do, is 0.01 eV.", "Up to 9 eV, the mean ε₂, smoothed, has peaks of 17 at 4.5 eV and 17 at 5.5 eV.", "The mean index rises by 0.2549 from 656 to 486 nm, for an Abbe number of 8.5, which doesn't count, since the crystal absorbs at or near those wavelengths.", "Sunlight (AM1.5G) offers 14.3 mA/cm² above the band gap of 2.01 eV, of which a film 500 nm thick on a mirror, with no reflection at its front, absorbs 4.0. With only the radiative loss of a perfect absorber with that gap, a film's efficiency would be 6.1%."]}, "run_times": {"this_property": ["HSE06 single point with band energies (8 atoms, 4×4×4 k-mesh, bands at 1 k-point): 22 s on 16 vCPUs (AMD EPYC).", "r²SCAN single point with independent-particle optics, 2 runs (8 atoms, 5×5×5 k-mesh): 7 s (1 k-point for the optics, 14 empty bands) and 56 s (32 empty bands) on 4 vCPUs (AMD EPYC).", "Together these used 10 vCPU-minutes."]}}